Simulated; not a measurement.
{"material": "amorphous Si₉₅P₅ oxide", "nominal_atomic_percent": {"O": 66.94, "P": 1.65, "Si": 31.4}, "how_its_cells_were_made": "The learned potential PET-MAD-S 1.6 cooled 6 melts of about 100 atoms (starting temperature 4200 to 4500 K) at 93 to 99 K/ps, with its pressure corrected to DFT's, to 45% of their starting temperature, and then to 300 K in a few ps. VASP, in r²SCAN+rVV10 without spin, then relaxed each glass's atoms and volume at 0 K. Springs kept the hot anions from pairing. So fast a quench leaves more disorder than a real glass has, and the composition may really crystallise or unmix.", "cell": "Number 3 of 6. One cell's values scatter about the glass's.", "atoms_in_the_cell": {"O": 67, "P": 2, "Si": 31}, "structure": {"method": "A learned potential's quench, last relaxed in r²SCAN+rVV10 by our DFT code.", "cubic_cell_side_angstrom": 11.262, "positions_angstrom": {"O": [[6.1, 1.82, 1.76], [0.77, 5.01, 4.81], [7.45, 10.34, 6.52], [6.74, 6.28, 10.18], [3.73, 7.68, 3.64], [8.31, 5.98, 1.12], [6.37, 1.98, 9.98], [3.99, 4.12, 10.36], [10.99, 0.51, 0.49], [5.3, 0.03, 5.19], [10.58, 10.2, 2.56], [8.61, 8.26, 2.27], [5.91, 4.88, 0.8], [1.84, 3.4, 0.38], [11.17, 9.43, 10.61], [4.17, 6.64, 10.76], [0.74, 9.36, 6.85], [2.12, 10.75, 11.14], [9.47, 1.32, 2.52], [3.36, 1.59, 10.32], [3.43, 5.17, 1.49], [8.14, 6.58, 8.09], [10.33, 3.64, 3.46], [6.54, 8.82, 0.56], [10.94, 8.36, 4.59], [3.41, 8.54, 1.07], [7.47, 0.05, 11.26], [10.15, 7.43, 6.86], [6.05, 8.1, 8.6], [1.8, 3.25, 9.04], [6.24, 7.6, 3.05], [5.7, 8.77, 5.29], [8.94, 1.77, 10.19], [4.83, 10.91, 0.25], [10.58, 3.94, 9.72], [0.35, 0.39, 9.29], [2.39, 3.26, 2.96], [5.52, 3.64, 3.6], [3.83, 10.17, 3.16], [7.85, 3.42, 2.65], [4.95, 10.04, 7.5], [3.07, 1.16, 4.24], [6.71, 10.28, 2.38], [1.19, 0.63, 6.87], [0.82, 1.18, 2.73], [3.65, 8.86, 9.6], [1.61, 7.46, 10.66], [1.53, 8.86, 2.81], [0.88, 5.17, 2.16], [3.87, 7.55, 7.3], [0.72, 10.69, 4.61], [0.58, 4.84, 7.43], [3.2, 1.14, 1.62], [10.41, 7.22, 9.48], [8.07, 4.16, 10.55], [10.05, 6.19, 3.15], [9.83, 0.05, 7.31], [10.87, 2.42, 7.73], [8.89, 9.12, 8.43], [5.14, 6.27, 5.27], [2.99, 10.25, 5.68], [9.89, 3.32, 0.91], [5.57, 5.64, 7.77], [7.68, 0.16, 8.83], [10.61, 7.3, 0.82], [3.08, 5.15, 6.49], [1.39, 7.03, 6.17]], "P": [[7.5, 1.08, 10.07], [6.36, 2.94, 2.65]], "Si": [[7.3, 5.33, 0.06], [5.88, 10.12, 6.16], [2.76, 3.08, 10.32], [8.48, 10.52, 7.75], [6.29, 10.46, 0.77], [3.13, 8.79, 2.64], [10.79, 0.47, 2.09], [11.15, 0.84, 7.82], [2.13, 4.26, 1.74], [9.42, 6.93, 1.84], [11.16, 5.04, 3.45], [0.02, 7.83, 10.71], [4.4, 6.11, 6.71], [3.84, 11.05, 4.53], [9.39, 2.91, 2.38], [6.61, 6.59, 8.62], [0.34, 3.64, 8.49], [3.42, 0.44, 0.2], [0.56, 10.89, 10.69], [0.15, 8.04, 6.11], [4.41, 5.21, 0.21], [1.46, 10.56, 6.04], [5.21, 7.57, 4.31], [7.05, 8.66, 2.14], [9.41, 3.29, 10.62], [9.39, 7.59, 8.26], [2.36, 1.66, 2.88], [4.57, 8.65, 8.27], [1.49, 5.43, 6.22], [3.17, 7.91, 10.85], [0.29, 9.49, 3.62]]}}, "density": {"method": "The volume that VASP's r²SCAN+rVV10 gave after the learned potential's quench.", "known_error": "It was 4% from the measured density (root mean square) in 45 oxide glasses and dense films.", "g_per_cm3": 2.33}, "thermal_conductivity": {"method": "Calculated by the harmonic theory of Allen and Feldman, in r²SCAN+rVV10 without spin, by our plane-wave PAW DFT code. That relaxed the cell's atoms again at its volume, to 0.003 eV/Å, and found its force constants by perturbation theory, at 500 eV and Γ. They were interpolated to 4×4×4 wavevectors, with the long-ranged forces of the Born charges. A mode's diffusivity sums its couplings to the others by the heat flux, and we gave that sum's delta function a Gaussian's standard deviation of 1.5 meV, which is four spacings of the lower half of the modes. The modes have Bose–Einstein statistics, and the structure is frozen at every temperature. Anharmonicity, the long free paths of sound waves, any electrons' heat and a film's interfaces are left out.", "known_error": "It usually reads low, and it failed its check on films. For about 55 bulk oxide glasses at room temperature, it gave a median 0.8 of the measured value, and 0.65 to 1.1 for eight in ten. About a quarter of those were measured as diffusivities, which we multiplied by our own heat capacities. For 19 oxide and nitride films the median was 0.8 too, but that range was 0.5 to 1.6, and it predicted the changes between one laboratory's films no better than assuming none. In–Zn and In–Ga–Zn oxides read 0.45 to 0.75, and no oxide of Hf or Zr could be checked. Other temperatures are nearly unchecked, and the cold values can be much lower still, as Si₃N₄'s was at 100 K.", "at_300_k_w_per_m_k": 0.911, "along_x_y_and_z_at_300_k_w_per_m_k": [1.01, 0.778, 0.941], "by_temperature_w_per_m_k": {"100 K": 0.452, "150 K": 0.63, "200 K": 0.753, "250 K": 0.843, "300 K": 0.911, "400 K": 1.0, "500 K": 1.06, "600 K": 1.1}}, "dielectric_response": {"method": "Perturbation theory in r²SCAN+rVV10 by our DFT code, on a shifted 2×2×2 mesh, with the ions' part from the harmonic modes at Γ. One soft mode can dominate that part in a cell.", "known_error": "These weren't themselves checked against measurements. In 356 oxide cells both constants were a median 2% above those of a method in VASP, whose static constant erred by about 25% against measured oxides. That one was 1.6 to 1.8 times too high for five of nine films with much La or Zr, and only 0.4 to 0.6 of the four highest measured constants, those of Nb₂O₅, SrTa₂O₆, LaLuO₃ and a bismuth borate.", "electronic_dielectric_constant": 2.21, "static_dielectric_constant": 3.99, "mean_born_charges_e": {"O": -1.57, "P": 2.97, "Si": 3.21}}, "run_times": ["r²SCAN+rVV10 relaxation, perturbation theory with a field and Allen–Feldman sums in our DFT code (100 atoms): 431 s on 16 vCPUs (AMD EPYC)."]}